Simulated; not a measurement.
{"title": "The residual resistivity of CaSi2 (space group R-3m) with vacancies on sites of Ca, 6.1 for each 100 of all its sites, which is 18% of its Ca sites", "composition, at.%": {"Ca": 29.0, "Si": 71.0}, "the perfect crystal": "CaSi2 (space group R-3m), R-3m (166)", "series": ["The residual resistivity of CaSi2 (space group R-3m) with vacancies on sites of Ca", "The residual resistivity of CaSi2 (space group R-3m) with defects, about 6 for each 100 of all the crystal's sites", "The residual resistivity of silicides with vacancies on sites of the other element, about 6 for each 100 of all the crystal's sites"], "method": "The Kubo–Greenwood formula, summed by our own script on the levels and velocities of plane-wave PAW DFT in VASP 6.6.1, in r²SCAN, PBEsol and LDA, all on structures that PBEsol relaxed at 400 eV on 2×2×2 k-points. Each method has one self-consistent run on each cell, on 8 other inequivalent k-points, at 400 eV, with a Gaussian smearing of 0.1 eV and the PBE PAW datasets Si and Ca_sv. The runs have no spin, and no moments were tried. A periodic cell conducts perfectly by itself, so each one's conductivity, as a mean over directions, was summed with an added scattering rate η of 0.1 to 0.5 eV (a Lorentzian's half width), and fitted to 1/(ρ + aη) + cη. The result is the cells' mean ρ, and the extrapolation is our own. The atoms are at rest, so it leaves out phonons, as well as grain boundaries, surfaces, spin–orbit coupling and localisation beyond the cell.", "structures found by": "Three supercells of different shapes each had 66 Ca and 132 Si sites. In each, 12 random Ca atoms were taken out. Each cell was shaken and relaxed on the learned potential PET-MAD, and PBEsol then relaxed its atoms and its cell. The disorder is frozen in, and wasn't annealed. We didn't calculate whether the crystal would hold so much, or would hold it in this form, so a real film may instead have other defects, clusters or a second phase.", "our tests": "We compared about 680 of our results with about 3 defects for each 100 sites, in PBEsol, with the dilute limit by another method and program, which they needn't match exactly. In hosts with ample carriers, about 530 defects with no spin gave a median of 0.99 times that limit, with four fifths between 0.78 and 1.22 times, and all between 0.3 and 2.5. Another 70 weak scatterers, whose limit is under 5 µΩ·cm, gave 0.8 to 2.3 times, and 34 that were run with spin 0.2 to 1.9. In semimetals and other hosts with few carriers, 46 gave 0.1 to 3.3 times. That leaves out the cases that we call unresolved and ten whose guests lay in another place, and no larger amount was compared. The functionals share these errors, so their spread is no bound on them.", "lab check": "This method narrowly passed its lab check on crystals. r²SCAN (or PBEsol, for three with moments) was off by a factor of 1.32 on average, where our limit for passing is 1.35, against the measured residual resistivities of 21 crystals with 2 to 26% of vacancies or solutes. It gave 0.6 to 1.3 times the measured value, but 3.5 times for one nitride whose perfect crystal is unstable. It put in the right order all ten pairs that differ only in amount, and whose measured values differ by over 20%. None had interstitials or exchanged atoms, and none was of NiAl, TiN, Ru, Mo, Rh or Ir.", "doubts": ["Some of these results are doubtful; see the notes after them."], "results": {"r²SCAN": {"the residual resistivity, in µΩ·cm": 265, "the same from each cell alone, µΩ·cm": [408, 187, 200], "the same from η of 0.2 to 0.6 eV, µΩ·cm": 279, "the same for the perfect crystal, which should give zero, µΩ·cm": 0.5, "states at the Fermi level, per eV and atom": 0.2, "the perfect crystal's states there": 0.15}, "PBEsol": {"the residual resistivity, in µΩ·cm": 255, "the same from each cell alone, µΩ·cm": [385, 189, 190], "the same from η of 0.2 to 0.6 eV, µΩ·cm": 268, "the same for the perfect crystal, which should give zero, µΩ·cm": 0.7, "states at the Fermi level, per eV and atom": 0.22, "the perfect crystal's states there": 0.19}, "LDA": {"the residual resistivity, in µΩ·cm": 259, "the same from each cell alone, µΩ·cm": [389, 192, 194], "the same from η of 0.2 to 0.6 eV, µΩ·cm": 272, "the same for the perfect crystal, which should give zero, µΩ·cm": 0.8, "states at the Fermi level, per eV and atom": 0.22, "the perfect crystal's states there": 0.18}}, "the methods' range, as % of their mean": 4, "the resistivity over the number of defects for each 100 of all the sites, µΩ·cm": {"r²SCAN": 44, "PBEsol": 42, "LDA": 43}, "each element's rough share of the states at the Fermi level within the atoms' spheres, in r²SCAN, %": {"Ca": 32, "Si": 68}, "the relaxed cells, in PBEsol": {"density, g/cm³": 2.32, "the perfect crystal's density, g/cm³": 2.5, "swelling over the perfect crystal with as many sites, % by volume (unsure by 0.5 points or more)": -0.6, "the largest principal strain of any cell against the perfect crystal, at equal volumes, % (unsure by up to 2 points)": 1.2, "rms move of the atoms from their sites, Å": 0.09, "shortest and typical distance from an atom of the first element to the nearest of the second, Å": {"Ca–Ca": [3.72, 3.8], "Ca–Si": [2.88, 2.96], "Si–Si": [2.3, 2.36]}}, "the first cell": {"vectors, Å": [[7.653, -8.83, 10.046], [9.567, -7.739, -10.058], [11.468, 13.243, 0.006]], "atoms, Å": [["Si", 1.84, 1.18, -0.42], ["Si", 9.59, -7.77, 0.38], ["Si", 9.57, -7.74, -4.55], ["Si", 11.49, -6.63, -5.5], ["Si", 9.61, -5.54, -0.46], ["Si", 17.17, -14.3, 0.4], ["Si", 7.68, -6.56, 5.47], ["Si", 9.6, -5.54, 4.54], ["Si", 7.68, -2.22, -0.42], ["Si", 15.27, -11.09, 0.32], ["Si", 5.73, -3.34, 5.47], ["Si", 7.66, -2.24, 4.57], ["Si", 5.73, 1.14, -0.43], ["Si", 13.43, -7.82, 0.42], ["Si", 13.42, -7.74, -4.56], ["Si", 15.33, -6.63, -5.51], ["Si", 17.25, -12.1, -0.34], ["Si", 7.68, -4.46, 0.39], ["Si", 7.66, -4.43, -4.63], ["Si", 9.59, -3.32, -5.49], ["Si", 15.35, -8.89, -0.44], ["Si", 5.79, -1.07, 0.41], ["Si", 13.39, -9.93, 5.41], ["Si", 15.33, -8.82, 4.56], ["Si", 13.44, -5.59, -0.42], ["Si", 3.81, 2.22, 0.38], ["Si", 11.49, -6.64, 5.46], ["Si", 13.39, -5.53, 4.51], ["Si", 11.48, -2.23, -0.42], ["Si", 19.12, -10.96, 0.42], ["Si", 9.57, -3.35, 5.4], ["Si", 11.48, -2.25, 4.59], ["Si", 9.5, 1.13, -0.42], ["Si", 17.19, -7.73, 0.44], ["Si", 17.17, -7.82, -4.55], ["Si", 9.56, 1.1, 5.2], ["Si", 7.61, 4.42, -0.44], ["Si", 15.28, -4.41, 0.44], ["Si", 15.29, -4.44, -4.59], ["Si", 17.16, -3.34, -5.5], ["Si", 11.39, -4.42, 9.6], ["Si", 11.54, -4.44, 0.4], ["Si", 11.49, -4.42, -4.52], ["Si", 13.38, -3.34, -5.51], ["Si", 19.06, -8.77, -0.51], ["Si", 9.6, -1.07, 0.42], ["Si", 9.56, -1.12, -4.52], ["Si", 11.46, -0.03, -5.5], ["Si", 17.22, -5.53, -0.39], ["Si", 7.61, 2.28, 0.5], ["Si", 15.28, -6.61, 5.51], ["Si", 17.2, -5.52, 4.56], ["Si", 15.28, -2.21, -0.4], ["Si", 5.68, 5.44, 0.46], ["Si", 13.39, -3.33, 5.42], ["Si", 15.3, -2.2, 4.55], ["Si", 13.37, 1.09, -0.41], ["Si", 21.0, -7.76, 0.43], ["Si", 11.56, -0.04, 5.33], ["Si", 13.45, 1.15, 4.58], ["Si", 11.46, 4.37, -0.44], ["Si", 19.12, -4.42, 0.45], ["Si", 19.12, -4.33, -4.72], ["Si", 11.52, 4.43, 4.55], ["Si", 9.56, 7.71, -0.44], ["Si", 17.2, -1.08, 0.39], ["Si", 17.2, -1.13, -4.54], ["Si", 19.12, -0.03, -5.51], ["Si", 22.89, -8.9, -0.41], ["Si", 13.35, -1.12, 0.45], ["Si", 13.39, -1.12, -4.54], ["Si", 15.3, -0.02, -5.5], ["Si", 21.0, -5.55, -0.41], ["Si", 11.43, 2.16, 0.43], ["Si", 11.47, 2.2, -4.55], ["Si", 13.38, 3.31, -5.51], ["Si", 19.13, -2.21, -0.39], ["Si", 9.55, 5.47, 0.4], ["Si", 17.2, -3.31, 5.51], ["Si", 19.11, -2.2, 4.54], ["Si", 17.24, 1.13, -0.43], ["Si", 17.19, 1.04, -9.66], ["Si", 15.31, -0.01, 5.56], ["Si", 17.2, 1.04, 4.53], ["Si", 15.3, 4.39, -0.43], ["Si", 22.93, -4.42, 0.44], ["Si", 13.39, 3.33, 5.57], ["Si", 15.24, 4.43, 4.52], ["Si", 13.37, 7.74, -0.41], ["Si", 21.07, -1.07, 0.38], ["Si", 21.05, -1.11, -4.54], ["Si", 22.96, -0.02, -5.53], ["Si", 11.48, 11.08, -0.43], ["Si", 19.14, 2.27, 0.46], ["Si", 19.12, 2.19, -4.57], ["Si", 21.04, 3.3, -5.53], ["Si", 24.84, -5.54, -0.4], ["Si", 15.31, 2.19, 0.43], ["Si", 15.29, 2.19, -4.56], ["Si", 17.2, 3.31, -5.52], ["Si", 22.99, -2.21, -0.42], ["Si", 13.37, 5.5, 0.37], ["Si", 13.38, 5.52, -4.55], ["Si", 15.31, 6.64, -5.5], ["Si", 21.03, 1.15, -0.44], ["Si", 11.45, 8.84, 0.43], ["Si", 19.11, -0.01, 5.53], ["Si", 21.04, 1.01, 4.54], ["Si", 19.13, 4.42, -0.47], ["Si", 26.77, -4.42, 0.4], ["Si", 17.1, 3.25, 5.35], ["Si", 19.1, 4.4, 5.15], ["Si", 17.21, 7.69, -0.43], ["Si", 24.91, -1.09, 0.45], ["Si", 15.32, 6.63, 5.5], ["Si", 5.75, -5.54, 4.49], ["Si", 3.83, -2.17, -0.39], ["Si", 11.48, -10.99, 0.42], ["Si", 22.97, 2.2, -4.58], ["Si", 13.41, -9.94, -5.56], ["Si", 26.8, -2.23, -0.45], ["Si", 17.22, 5.47, 0.44], ["Si", 17.22, 5.51, -4.55], ["Si", 19.13, 6.6, -5.51], ["Si", 13.36, -12.16, -0.44], ["Si", 15.31, 8.83, 0.41], ["Si", 15.31, 8.83, -4.51], ["Si", 13.41, -12.15, 4.58], ["Si", 11.51, -8.84, -0.48], ["Si", 1.91, -1.03, 0.41], ["Si", 9.63, -10.0, 5.3], ["Si", 11.51, -8.83, 4.54], ["Ca", 11.51, -6.64, -2.43], ["Ca", 9.54, -7.68, -7.63], ["Ca", 7.69, -6.84, 2.44], ["Ca", 5.79, -3.3, 2.4], ["Ca", 15.41, -6.68, -2.41], ["Ca", 3.88, 0.07, 2.41], ["Ca", 9.57, -3.33, -2.42], ["Ca", 7.62, 0.0, -2.42], ["Ca", 13.3, -5.48, 7.6], ["Ca", 11.51, -6.69, 2.37], ["Ca", 11.31, -2.2, 7.64], ["Ca", 9.66, -3.3, 2.34], ["Ca", 7.82, 0.16, 2.47], ["Ca", 17.23, -3.38, -2.4], ["Ca", 13.41, -3.34, -2.42], ["Ca", 11.48, -4.4, -7.63], ["Ca", 11.46, -0.01, -2.41], ["Ca", 17.08, -10.01, 2.44], ["Ca", 9.54, 3.31, -2.43], ["Ca", 15.25, -6.64, 2.42], ["Ca", 15.25, -2.22, 7.63], ["Ca", 13.31, 1.09, 7.65], ["Ca", 21.02, -3.36, -2.41], ["Ca", 19.12, -0.01, -2.42], ["Ca", 17.2, -1.26, -7.65], ["Ca", 15.3, -0.01, -2.4], ["Ca", 13.4, -1.17, -7.62], ["Ca", 13.38, 3.3, -2.43], ["Ca", 19.1, -6.65, 2.43], ["Ca", 11.47, 6.61, -2.42], ["Ca", 17.14, -3.29, 2.42], ["Ca", 17.23, 1.17, 7.63], ["Ca", 15.22, -0.03, 2.43], ["Ca", 24.94, -3.31, -2.44], ["Ca", 13.32, 3.24, 2.41], ["Ca", 22.97, -0.01, -2.44], ["Ca", 11.44, 6.55, 2.41], ["Ca", 21.06, 3.3, -2.45], ["Ca", 19.1, 2.18, -7.65], ["Ca", 17.21, 3.29, -2.44], ["Ca", 15.29, 2.19, -7.64], ["Ca", 15.29, 6.61, -2.41], ["Ca", 21.04, -3.27, 2.42], ["Ca", 13.36, 9.99, -2.43], ["Ca", 19.12, 0.12, 2.41], ["Ca", 15.46, -13.24, -2.44], ["Ca", 15.3, 6.55, 2.39], ["Ca", 13.47, -9.97, -2.46], ["Ca", 13.38, 9.94, 2.4], ["Ca", 7.67, -6.62, -2.45], ["Ca", 17.24, 5.58, -7.63], ["Ca", 5.75, -3.29, -2.4], ["Ca", 23.04, 0.14, 2.42], ["Ca", 11.35, -8.76, 7.63]]}, "notes_on_the_results": {"doubts": ["In r²SCAN, PBEsol and LDA the cells differ so much that the value is over 15% unsure."]}, "run_times": ["relaxations with the learned potential PET-MAD, and not DFT, 4 runs (186 to 198 atoms): 16 to 43 s each on 4 vCPUs (AMD EPYC, Intel Xeon).", "PBEsol relaxation, in VASP, 4 runs (186 to 198 atoms): 993 to 3,387 s each on 32 vCPUs (AMD EPYC, Intel Xeon).", "r²SCAN single point with optical matrix elements, in VASP, 6 runs (186 to 198 atoms): 1,409 to 3,269 s each on 32 vCPUs (AMD EPYC, Intel Xeon).", "PBEsol single point with optical matrix elements, in VASP, 6 runs (186 to 198 atoms): 995 to 2,330 s each on 32 vCPUs (AMD EPYC, Intel Xeon).", "LDA single point with optical matrix elements, in VASP, 6 runs (186 to 198 atoms): 819 to 2,368 s each on 32 vCPUs (AMD EPYC, Intel Xeon)."]}